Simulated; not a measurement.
{"formula": "Ce3CuS6", "space_group": "Cmc2_1", "property": "magnetic ground state among collinear orders", "method": {"name": "r²SCAN", "program": "dft", "known_error": "On compounds of Ce, Yb and the actinides in our tests, it told rightly whether a magnet has a net moment or is an antiferromagnet in 29 of 41, and gave moments to 30 of 43 that have no magnetic order. Its competing phases and elements may have used any of our builds. Put on one zero, their energies agreed within 0.13 meV per atom in nine of ten, but about one magnetic run in fifty ended in another state."}, "notes": ["The moments are spins alone, and a site's is that within a sphere whose radius is about 0.4 of its atom's shortest bond.", "A label such as Ce2 counts that element's sites, in the structure's order.", "r²SCAN leaves the 4f electron of trivalent Ce at the Fermi level, which can make an insulator a metal. A partly filled 4f shell has several states in r²SCAN, and a calculation can end in one that is up to 0.1 eV per atom above the lowest.", "Beside the open 4f shell of trivalent Ce, Eu or Yb, the gap in r²SCAN usually opens at the 4f levels, and was 4 to 8 times too narrow in our tests on five oxides.", "The moment on Ce is the spin alone, without the orbital moment, which opposes the spin and is usually larger."], "caution": "Some of these results are doubtful; see the notes after them.", "structure": {"cell": {"a": 10.829, "b": 13.308, "c": 6.466}, "sites": [["Ce", "4a", 0, 0.1108, 0], ["Ce", "8b", 0.1775, 0.396, 0.0856], ["Cu", "4a", 0, 0.302, 0.6357], ["S", "4a", 0, 0.2753, 0.2794], ["S", "4a", 0, 0.4634, 0.7724], ["S", "8b", 0.1597, 0.0265, 0.2914], ["S", "8b", 0.1663, 0.2325, 0.8058]], "relaxed_in": "r²SCAN", "starting_structure": "a calculated one from the Alexandria database"}, "values": {"magnetic_order": "antiferromagnetic", "kind_of_order_is_decided_in_this_method": false, "net_moment_μB_per_formula_unit": 0.0, "site_moments_μB": {"Ce2": [0.58, -0.58]}, "list_of_orders": [{"order": "the ground state's order (spins opposed in all of the Ce2–Ce2 pairs at 4.26 Å, all at 5.29 Å, all at 5.73 Å and none at 6.84 Å)", "energy_meV_per_magnetic_atom": -0.9}, {"order": "spins opposed in all of the Ce2–Ce2 pairs at 4.26 Å, none at 5.29 Å, all at 5.73 Å and all at 6.84 Å", "energy_meV_per_magnetic_atom": -0.7}, {"order": "spins opposed in half of the Ce2–Ce2 pairs at 4.26 Å, half at 5.29 Å, half at 5.73 Å and all at 6.84 Å", "energy_meV_per_magnetic_atom": -0.5}, {"order": "spins opposed in half of the Ce2–Ce2 pairs at 4.26 Å, half at 5.29 Å, half at 5.73 Å and none at 6.84 Å", "energy_meV_per_magnetic_atom": -0.5}, {"order": "parallel spins", "energy_meV_per_magnetic_atom": 0}]}, "ground_state": {"method": "r²SCAN", "program": "dft", "energy_above_hull_meV_per_atom": 27}, "notes_on_the_results": {"notes": ["By their coarse meshes of k-points, the list's energies can be several meV off.", "The lowest orders that were compared lie within 1 meV per magnetic atom of each other, so in this method the crystal would order only below about 10 K, if at all, unless other pairs of spins couple more strongly.", "The magnetic order is undecided, since the lowest states are too close to rank with confidence. One of them has a net moment of 1.0 μB per formula unit, and the values are for another. Spins are parallel out to 3.84 Å, and opposed in all of the Ce2–Ce2 pairs at 4.26 Å and in all at 5.29 Å. The spins form alternating (001) layers, 3.2 Å apart. The pairs that S bridges at over 140° are Ce–S–Ce at 5.29 Å (140°) and 5.73 Å (155°), all opposed.", "This is the lowest state found from 17 collinear starts. The list's distances and energies, per magnetic atom, are from rougher runs with fewer k-points, on the structure relaxed from parallel spins. With the full k-points, and relaxed only where that promised a gain, this state lies 0.7 meV per magnetic atom below parallel spins. Relaxing this order promised next to no gain, so its structure is the one to which the parallel start relaxed. The list leaves out further states, from −0.4 up. The atoms that count as magnetic here are 2/3 of the Ce."]}}